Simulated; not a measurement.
{"formula": "Pd5ZnSe", "space_group": "P4/mmm", "property": "surface energy and work function", "of": {"face": "(1 0 1)", "terminations": ["Pd, with Pd at 0.79 Å and Pd at 0.93 Å beneath it as cut", "Pd, with Pd at 0.14 Å and ZnSe at 0.93 Å beneath it as cut"]}, "method": {"name": "r²SCAN on a slab", "program": "dft", "known_error": "In our r²SCAN tests, work functions were 0.2 eV too low on average and up to 0.7 (37 faces of 16 crystals), and five elements' mean surface energies within 21% of measurement; compounds' are untested."}, "notes": ["The surface stress is rough: in our test on one face of a metal, it went from 0.8 to 1.9 N/m with the mesh and the thickness.", "The cut breaks 28.3 Pd–Pd (2.74 to 3.21 Å), 12.6 Pd–Zn (2.74 to 2.80 Å) and 6.3 Pd–Se (2.55 Å) bonds per nm², for the two new faces together.", "The slab's two sides differ, so its energy and stress are their means, and any pair of numbers is in the order of the terminations.", "The slab is bare and stoichiometric. A learned potential (PET-OMat) chose its cut and starting positions, from which r²SCAN relaxed it, with its middle held. A reconstruction may have been missed, and no other thickness was tried."], "values": {"mean_surface_energy_J_per_m2": 1.27, "work_function_eV": [4.45, 4.69], "mean_tensile_surface_stress_averaged_over_directions_N_per_m": 1.0, "outer_atoms_move_out_from_slab_middle_A": [{"Pd": -0.22}, {"Pd": -0.15}]}, "structure": {"cell": {"a": 3.955, "c": 6.997}, "sites": [["Pd", "1a", 0, 0, 0], ["Pd", "4i", 0, 0.5, 0.2708], ["Zn", "1c", 0.5, 0.5, 0], ["Se", "1b", 0, 0, 0.5]], "relaxed_in": "r²SCAN", "starting_structure": "a calculated one from the Materials Project", "slab": {"atoms": 28, "thickness_A": 13.8, "surface_cell": {"a": 3.96, "b": 8.04, "gamma": 90.0}}}, "ground_state": {"method": "r²SCAN", "program": "dft", "energy_above_hull_meV_per_atom": 0, "magnetic_order": "none"}, "notes_on_the_results": {"notes": ["Another cut of this face gives 1.25 J/m²."]}, "run_times": {"this_property": ["The learned potential PET-OMat, first guess at the structure, which DFT may not use (7 atoms): 13 s on 4 vCPUs (AMD EPYC).", "The learned potential PET-OMat, screening and relaxations of candidate slabs, 3 runs (at most 112 atoms): from 46 s (1 face) to 3.0 min (13 faces) on 16 vCPUs, summing to 4.6 min.", "r²SCAN relaxation in a fixed cell, 5 runs (cell with vacuum): from 23 s (28 atoms, 49 k-points, 4 steps) to 1.9 min (56 atoms, 30 k-points, 5 steps) on 16 vCPUs (AMD EPYC), summing to 5.7 min.", "r²SCAN single point, 8 runs: from 23 s (28 atoms, 100 k-points, cell with vacuum) to 1.9 min (56 atoms, 56 k-points, cell with vacuum) on 16 vCPUs (AMD EPYC), summing to 7.3 min.", "r²SCAN single point, 2 runs (7 atoms): 31 s (1,904 k-points) and 45 s (1,862 k-points) on 4 vCPUs (AMD EPYC).", "Together these used 4.8 vCPU-hours.", "These runs were for 5 cuts of its faces together."]}}